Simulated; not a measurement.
{"formula": "CaFeB", "space_group": "P4/nmm", "property": "plasma frequency and Fermi velocity", "method": {"name": "r²SCAN+rVV10", "program": "The DFT code and BoltzTraP2 26.3.1", "known_error": "In our tests on 28 metals, its plasma frequencies missed the measured ones by 13% in the median and were mostly too high, most of all in the magnets Fe and FeSn, at 1.7 and 2.6 times the measured."}, "notes": ["BoltzTraP2 interpolated the bands from 8073 irreducible k-points. The sums over the Fermi surface are at 300 K, without spin–orbit coupling. The plasma frequency is Drude's, unscreened. All electrons are taken to have one mean free path λ, which isn't calculated. Correlations that make electrons heavier are left out.", "These are the figures of the magnetic order that is given, and can change much with that order.", "The remaining notes are on the crystal's structure and ground state.", "r²SCAN puts the magnetic metals Cr, Fe and Co too low in energy beside many of their compounds, so one that has been made can seem unstable, most of all where that element is among its competing phases.", "r²SCAN+rVV10 can give a metal moments that are too large, or that the real one lacks, and can choose the wrong order."], "caution": "The crystal's structure or ground state is in some doubt; see the notes after the results.", "values": {"plasma_frequency_eV": 2.71, "rms_fermi_velocity_1e5_m_per_s": 2.98, "resistivity_times_mean_free_path_1e-16_ohm_m2": 22.4, "lowest_plasma_frequency_eV": 1.28, "highest_plasma_frequency_eV": 3.2, "resistivity_times_mean_free_path_along_best_axis_1e-16_ohm_m2": 16.5, "resistivity_times_mean_free_path_along_worst_axis_1e-16_ohm_m2": 80.2, "spin_polarisation_of_current_percent": -58}, "structure": {"origin_choice": 2, "cell": {"a": 3.609, "c": 8.094}, "sites": [["Ca", "2c", 0.25, 0.25, 0.2932], ["Fe", "2a", 0.75, 0.25, 0], ["B", "2c", 0.25, 0.25, 0.898]], "relaxed_in": "r²SCAN+rVV10", "starting_structure": "a calculated one, made by putting other elements into a structure from the Materials Project or the Crystallography Open Database and relaxing it with the learned potential PET-OMat"}, "ground_state": {"method": "r²SCAN+rVV10", "program": "dft", "energy_above_hull_meV_per_atom": 90, "magnetic_order": "ferromagnetic", "kind_of_order_is_decided_in_this_method": false}, "notes_on_the_results": {"notes": ["The plasma frequency is 3.20 eV in the ab plane and 1.28 along c, with a root mean square of 2.71.", "The resistivity times λ is 16.5 × 10⁻¹⁶ Ω m² in the ab plane and 80.2 along c, with a harmonic mean of 22.4.", "The mean plasma frequency is 1.25 eV for the majority spin and 2.41 eV for the minority spin, which add in squares. In these sums the two spins have 0.06 and 0.50 states per eV and atom, with root-mean-square velocities of 4.25 and 2.80 × 10⁵ m/s. With one relaxation time, the current's spin polarisation is 58%, in favour of the minority spin.", "The remaining notes are on the crystal's structure and ground state.", "The magnetic order is undecided, since the lowest states are too close to rank with confidence."]}, "run_times": {"this_property": ["r²SCAN+rVV10 single point with band energies, 19 runs (6 atoms, 784 k-points, spin-polarised): from 7 s (bands at 192 k-points) to 35 s (bands at 1,153 k-points) on 16 vCPUs, summing to 5.1 min.", "BoltzTraP2, band interpolation and Boltzmann transport, 5 runs (6 atoms, 8 bands): from 5 s (192 irreducible k-points) to 68 s (2,990 irreducible k-points) on 4 vCPUs (Intel Xeon), summing to 97 s.", "BoltzTraP2, band interpolation and Boltzmann transport (6 atoms, 8 bands, 8,073 irreducible k-points): 5.2 min on 32 vCPUs (Intel Xeon).", "Together these used 4.2 vCPU-hours."]}}